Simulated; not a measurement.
{"formula": "LuCoC2", "space_group": "Amm2", "property": "the elastic constants, and the bulk, shear and Young's moduli, in HSE06+D3", "method": {"name": "small strains in HSE06, starting from the crystal as relaxed in HSE06+D3", "program": "dft", "run_in": "HSE06+D3", "as_run": ["The DFT code strained the relaxed crystal in HSE06+D3. Its stresses are corrected for a coarse k-mesh by runs of r²SCAN+rVV10. r²SCAN+rVV10 has next to no gap there, so a second coarse mesh checks that correction."], "by_quantity": ["bulk modulus: HSE06+D3, Hill's mean"], "in_general": "The crystal is relaxed in HSE06, with D3 dispersion if its ground state is in HSE06+D3 or has layers, chains or molecules, and strained slightly along each independent direction, in its magnetic order. Each cell's atoms are relaxed on a coarse k-mesh, and r²SCAN's change of stress on a fine one corrects for that, except in magnetic, correlated or nearly gapless insulators. The moduli are Hill's means at 0 K. The DFT code relaxes the crystal and each strained cell's atoms, and gives the stresses. Our own scripts combine them and fit the constants.", "caveats": ["Those differ slightly, which adds to the error of any difference between the runs, and can by itself fail a check."]}, "notes": ["The DFT code strained the relaxed crystal in HSE06+D3. Its stresses are corrected for a coarse k-mesh by runs of r²SCAN+rVV10. r²SCAN+rVV10 has next to no gap there, so a second coarse mesh checks that correction."], "structure": {"cell": {"a": 3.354, "b": 4.393, "c": 5.927}, "sites": [["Lu", "2a", 0, 0, 0], ["Co", "2b", 0.5, 0, 0.3845], ["C", "4e", 0.5, 0.1549, 0.6885]], "relaxed_in": "HSE06+D3", "starting_structure": "a calculated one from the Materials Project"}, "values": {"bulk_modulus_in_HSE06+D3_in_GPa": 201, "shear_modulus_in_HSE06+D3_in_GPa": 117, "Young's_modulus_in_HSE06+D3_in_GPa": 293}, "notes_on_the_results": {"notes": ["Elastic constants in GPa (atoms relaxed under strains of about 2%, x along a and y in the plane of a and b): C₁₁ = 258, C₁₂ = 91.4, C₁₃ = 98.1, C₂₂ = 472, C₂₃ = 212, C₃₃ = 385, C₄₄ = 167, C₅₅ = 93.2, C₆₆ = 105.", "A polycrystal, by Hill's mean: bulk modulus 201 GPa, shear modulus 117 GPa, Young's modulus 293 GPa, Poisson's ratio 0.26.", "With 756 k-points on the coarse mesh in place of 729, the bulk and shear moduli are 201 and 117 GPa, and single strains' stiffnesses move by up to 2%.", "Held at HSE06+D3's lattice and not its own, and with its atoms relaxed, r²SCAN+rVV10 gives a bulk modulus of 211 GPa and a shear modulus of 119 GPa."], "on_the_method": {"caveats": ["With 756 k-points on the coarse mesh in place of 729, the bulk and shear moduli are 201 and 117 GPa, and single strains' stiffnesses move by up to 2%."]}}, "run_times": {"this_calculation": ["r²SCAN+rVV10 relaxation in a fixed cell for the elastic constants, 7 runs (4 atoms, 8,800 k-points): from 2.1 min (5 steps) to 3.9 min (6 steps) on 16 vCPUs (AMD EPYC), summing to 22 min.", "HSE06+D3 relaxation in a fixed cell for the elastic constants, 6 runs (4 atoms, 9×9×9 k-mesh): from 4.6 min to 7.0 min (both of those: 6 steps) on 16 vCPUs (AMD EPYC), summing to 35 min.", "r²SCAN+rVV10 single point for the elastic constants, 12 runs (4 atoms): from 13 s to 46 s (both of those: 756 k-points) on 4 vCPUs, summing to 5.6 min.", "r²SCAN+rVV10 single point for the elastic constants, 6 runs (4 atoms, 8,800 k-points): 29 to 43 s each on 16 vCPUs (AMD EPYC), summing to 3.3 min.", "HSE06+D3 single point for the elastic constants, 6 runs (4 atoms, 756 k-points): 90 s to 2.8 min each on 16 vCPUs, summing to 13 min.", "Together these used 20 vCPU-hours."]}}